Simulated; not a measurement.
{"series": "Capture at the levels of v_Ge–O_i in germanium", "what_changes": "the charge", "about": "These values are gathered from the members' own records, and the series may have further members that aren't given here. A pair of members is compared in the methods that have both. The methods disagree on it if two put it in opposite orders, each by more than any stated margin, and it's otherwise too close to tell if one is within that margin. Signs are counted likewise. A percentage is null where the mean size is within the margin. Agreement between methods doesn't show that they're right.", "quantities": [{"quantity": "the level above the valence band, in eV", "methods_and_checks": ["DFT, in supercells of 120 to 224 sites, with the screened hybrid HSE06, r²SCAN with 1/ε∞ of exact exchange (DD-r²SCAN), the middle-range hybrid HISS and plain r²SCAN. Each has its own band edges and its own curves, along the line between the two charges' minima. A small v is a vacancy. HSE06's levels passed their lab check, missing 55 measured ones, mostly in Si, Ge and GaN, by 0.13 eV on average (10% of the gap), while HISS's and r²SCAN's failed it. HSE06's differences within a host missed by 0.14 eV, nearly their own mean size, its only three in oxides were about 0.4 eV too shallow, and no gate oxide or silicon nitride was checked."], "members": [{"member": "(0/-1)", "HSE06": 0.33, "DD-r²SCAN": 0.25, "HISS": 0.44}, {"member": "(-1/-2)", "note": "Its own record has further notes.", "HSE06": 0.59, "DD-r²SCAN": 0.56, "HISS": 0.78, "r²SCAN": 0.42}]}, {"quantity": "the mean of the two charges' relaxation energies, in eV", "methods_and_checks": ["DFT, in supercells of 120 to 224 sites, with the screened hybrid HSE06, r²SCAN with 1/ε∞ of exact exchange (DD-r²SCAN), the middle-range hybrid HISS and plain r²SCAN. Each has its own band edges and its own curves, along the line between the two charges' minima. A small v is a vacancy. These missed their lab check: 20 in HSE06, mostly in GaN, were too large by 0.17 eV on average (53% of their mean), as an offset and not a factor, though changes within a host were good to 28%."], "members": [{"member": "(0/-1)"}, {"member": "(-1/-2)", "note": "Its own record has further notes."}]}, {"quantity": "the classical barrier to capturing an electron, in eV, where the level is in the gap and the curves give one under 2.5", "methods_and_checks": ["DFT, in supercells of 120 to 224 sites, with the screened hybrid HSE06, r²SCAN with 1/ε∞ of exact exchange (DD-r²SCAN), the middle-range hybrid HISS and plain r²SCAN. Each has its own band edges and its own curves, along the line between the two charges' minima. A small v is a vacancy. These missed their lab check: half of 16 in HSE06 were 0.12 to 2.3 eV where the measured activation energy is under 0.09, so a high one doesn't show that the real capture is slow."], "members": [{"member": "(0/-1)", "note": "HSE06's, DD-r²SCAN's and r²SCAN's rest on an extended curve."}, {"member": "(-1/-2)", "note": "Its own record has further notes.", "HSE06": 0.01, "DD-r²SCAN": 0.0, "HISS": 0.04, "r²SCAN": 0.02}]}, {"quantity": "the classical barrier to capturing a hole, in eV, where the level is in the gap and the curves give one under 2.5", "methods_and_checks": ["DFT, in supercells of 120 to 224 sites, with the screened hybrid HSE06, r²SCAN with 1/ε∞ of exact exchange (DD-r²SCAN), the middle-range hybrid HISS and plain r²SCAN. Each has its own band edges and its own curves, along the line between the two charges' minima. A small v is a vacancy. These missed their lab check: half of 16 in HSE06 were 0.12 to 2.3 eV where the measured activation energy is under 0.09, so a high one doesn't show that the real capture is slow."], "members": [{"member": "(0/-1)", "note": "HSE06's, DD-r²SCAN's, HISS's and r²SCAN's rest on an extended curve.", "r²SCAN": 0.04}, {"member": "(-1/-2)", "note": "Its own record has further notes. HSE06's is 0.4 to 0.6, by where the extension begins. DD-r²SCAN's, HISS's and r²SCAN's rest on an extended curve. In HSE06 the range of the hole's barrier includes an extension from a point at which two orbitals seem to mix, which tends to be too high."}]}]}